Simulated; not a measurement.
{"formula": "LiY(BH4)4", "space_group": "P-42m", "property": "Bader charges", "method": {"name": "r²SCAN+rVV10, with Bader's analysis of the density", "program": "our DFT code", "known_error": "In our tests on over 100 crystals, our DFT code's and VASP's mean charges of an element differed by 0.01 e in the median, and by about 0.3 e at most, in perchlorates, where our DFT code's match a calculation with all the electrons."}, "notes": ["A Bader charge is not an oxidation state: in a salt it's usually smaller, and in an alloy it also counts how the atoms share the space.", "Our own script averages the atoms' charges, and gives any maximum of the density on a bond between two like atoms of a non-metal or metalloid to those atoms.", "The remaining notes are on the crystal's structure and ground state.", "The gap in r²SCAN+rVV10 is typically 20 to 30% too narrow, by our tests."], "values": {"mean_charges_e": {"Li": 0.91, "Y": 2.11, "B": 1.76, "H": -0.63}, "mean_basin_volumes_Å3": {"Li": 3.6, "Y": 13.8, "B": 4.0, "H": 10.9}}, "structure": {"cell": {"a": 6.128, "c": 5.538}, "sites": [["Li", "1a", 0, 0, 0], ["Y", "1d", 0.5, 0.5, 0], ["B", "4n", 0.2517, 0.2517, 0.2197], ["H", "4n", 0.131, 0.131, 0.3258], ["H", "4n", 0.2344, 0.2344, 0.9974], ["H", "8o", 0.2131, 0.4442, 0.2664]], "relaxed_in": "r²SCAN+rVV10", "starting_structure": "a calculated one from the Materials Project"}, "ground_state": {"method": "r²SCAN+rVV10", "program": "our DFT code", "energy_above_hull_meV_per_atom": 15, "magnetic_order": "none"}, "notes_on_the_results": {"notes": ["The remaining notes are on the crystal's structure and ground state.", "The crystal's relaxation began in space group P-42c with 44 atoms in the primitive cell, and ended within 0.03 Å of the higher symmetry of space group P-42m."]}, "run_times": {"this_property": ["Our DFT code, r²SCAN+rVV10 single point with Bader charges (22 atoms, 180 k-points): 29 s on 4 vCPUs (AMD EPYC)."]}}